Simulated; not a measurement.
{"formula": "LaNiSb", "space_group": "P-6m2", "property": "orbital make-up of the electronic states", "method": {"name": "r²SCAN, with Löwdin's projections of the states", "program": "our DFT code", "known_error": "In our tests on 61 crystals, our DFT code and VASP agreed within 0.05 eV on a centre and 1 point on a share nine times in ten, but another choice of orbitals often changes a share by 10 to 60% of itself, and typically moves a centre by 0.1 eV, or by 0.3 for an early metal's d and 0.7 for a metal's p."}, "notes": ["Our DFT code projects the states on free atoms' orbitals, made orthogonal by Löwdin's method, and our own script averages over energy, so counts and shares are approximate.", "A shell's centre is the mean energy of the middle 80% of its filled states, over all its element's atoms, and its marks are the means around their 10% and 90% points. Its count includes its share of the bonds, so a formally empty shell has one too.", "Energies are from the Fermi level, and states are counted down to −12 eV, or −17 for La 5d, Sb 5s and Sb 5p. A shell may have gaps between its marks, so its centre is a mean and needn't be a level. Weight in a distant band can pull a mark far out, and the centre too.", "Densities of states are of both spins, and are converged to about 5%, except beside narrow peaks and in dips. Those at the Fermi level are averaged over about 0.1 eV, so beside a steep edge they take in its tail.", "The rest of the states lies in shells that aren't named, such as most elements' outer s, or in no orbital, as between the atoms. Most metals' empty p shells aren't projected on, so their neighbours' counts and shares take in part of that weight.", "The d shell of La is wide enough to take in part of the neighbours' states, so its weight in the filled states and at the Fermi level can be too high.", "The f shell of La is empty in the free atom, so its count is mixed in from other states, and its weight in the filled states and at the Fermi level depends much on the projection.", "These states are calculated without spin–orbit coupling, which would split Sb 5p."], "caution": "The crystal's structure or ground state is in some doubt; see the notes after the results.", "structure": {"cell": {"a": 4.386, "c": 4.303}, "sites": [["La", "1a", 0, 0, 0], ["Ni", "1d", "1/3", "2/3", 0.5], ["Sb", "1f", "2/3", "1/3", 0.5]], "relaxed_in": "r²SCAN", "starting_structure": "a guess, made by putting other elements into another crystal's structure, and relaxing or resizing it with learned potentials"}, "values": {"filled_shells": {"La 5d": {"electrons_per_atom": 2.1, "centre_eV": -2.42, "lower_mark_eV": null, "upper_mark_eV": -0.5}, "La 4f": {"electrons_per_atom": 0.2, "centre_eV": -1.57, "lower_mark_eV": -4.2, "upper_mark_eV": -0.4}, "Ni 3d": {"electrons_per_atom": 9.0, "centre_eV": -1.48, "lower_mark_eV": -2.7, "upper_mark_eV": -0.7}, "Sb 5s": {"electrons_per_atom": 1.5, "centre_eV": -9.71, "lower_mark_eV": -10.1, "upper_mark_eV": -7.9}, "Sb 5p": {"electrons_per_atom": 3.7, "centre_eV": -3.02, "lower_mark_eV": -4.7, "upper_mark_eV": -0.8}}, "states_at_the_fermi_level_per_eV_per_atom": 0.55, "mean_states_per_eV_per_atom_in_ranges_from_the_fermi_level": {"−1.5 to 0 eV": 1.37, "−0.3 to 0 eV": 0.42, "0 to 0.3 eV": 0.55, "0 to 1.5 eV": 0.46}, "shares_at_the_fermi_level_percent": {"La 5d": 51, "Ni 3d": 14, "Sb 5p": 12, "La 4f": 3, "the rest": 20}, "states_at_the_fermi_level_per_eV_per_atom_of_its_element": {"La 5d": 0.83, "La 4f": 0.053, "Ni 3d": 0.23, "Sb 5s": 0.007, "Sb 5p": 0.19}}, "ground_state": {"method": "r²SCAN", "program": "our DFT code", "energy_above_hull_meV_per_atom": 69, "magnetic_order": "none"}, "notes_on_the_results": {"notes": ["Part of La 5d lies far down, among the s bands, which pull its lower mark down to −7.2 eV, so that isn't given as a value.", "Within 1.5 eV of the Fermi level the density of states, per eV and atom and averaged over about 0.1 eV, is highest (4.51) at the lower end of that range. Within 1.5 eV of the Fermi level it is lowest (0.11) at +1.25 eV.", "The remaining notes are on the crystal's structure and ground state.", "Another structure of this formula, one from the Materials Project in space group P6_3/mmc, lies 15 meV per atom below the crystal."]}, "run_times": {"this_property": ["Our DFT code, r²SCAN single point with density of states (3 atoms, 648 k-points, 4,335-point k-mesh for the density of states): 39 s on 4 vCPUs (Intel Xeon)."]}}